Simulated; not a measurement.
{"step": "Hf(NH3)CpCl* → HfCpCl* + NH3*", "abbreviations": {"Cp": "cyclopentadienyl, C5H5"}, "face": "HfN(100)", "about": "Part of a network of reactions for the thermal atomic layer deposition of HfN on itself. The slab was cut from the crystal at rev-vdW-DF2's lattice (a = 4.529 Å), and is 6.9 Å thick, with its lowest 50% of atoms held and Hf and N outermost. In rev-vdW-DF2 it had the lowest surface energy of 6 endings with the film's own formula, of 6 low-index faces that aren't polar, each in its smallest cell. In rev-vdW-DF2's tests of this slab with Cl, CO and an adatom, a finer k-mesh than the energies' moved an energy of adsorption by up to 0.02 eV (1.1%), a wider cell (where the site was the same) by 0.01 eV (0.6%), and more held layers by 0.07 eV (3.0%), where the percentages are of those energies' mean size. Its low work function can bring the program's warning of density in the vacuum, but 7.5 Å more vacuum moved the energies of NH₃, NH₂ and Br by at most 0.001 eV (0.1% of their binding). Vibrations are taken on a rigid slab, so by the reduced mass the stretch of a bond to one of its N, other than H's, can be a quarter or more too low.", "method": "Plane-wave PAW DFT in our DFT code. rev-vdW-DF2 made the structures and vibrations, from starts that learned potentials proposed, and r²SCAN+rVV10, optB88-vdW and RPBE are single points on those structures. optB88-vdW is close kin to rev-vdW-DF2, so their agreement shows little, and RPBE has no dispersion, so it binds large fragments too weakly. A star marks what is adsorbed. Each fragment is alone in its cell on a clean face, where a film that grows is crowded and rough. Energies are electronic, with no zero-point energy unless they say so. The slab is Hf40N40, with its lowest 40 atoms held, in a cell of 1.03 nm² by 25 Å, with a dipole correction. Its k-mesh is 2×2 shifted for structures and 3×3 for energies, which are extrapolated from a Gaussian smearing of 0.2 eV. Each energy had a search for lower electronic states. rev-vdW-DF2's also tested for a magnet, and the other methods have spin only where it found one. Wavenumbers are with the slab held still, so by the reduced mass the stretch of a bond to one of its atoms is too low, by up to about half where that atom is much the lighter. Reactants and products are each at their lowest found, and apart, from runs that aren't among those timed here. Atoms count as bonded within 1.22 times the sum of their covalent radii plus 0.1 Å, and hollows of different stacking aren't told apart.", "search": "The learned potential PET-MAD began 18 scans and 40 guesses with the bonds half made, and refined the lowest, which it also tried at 24 other places. Another learned potential climbed from 32 copies of the lowest tops. DFT tried 1 of the lowest paths, and a lower one may exist. Moves between sites and conformers are taken to be faster than the step. One calculator jumped between all these structures, which is the likely cause of any warning on its trajectory's energy.", "known_errors": ["Against 15 barriers of small molecules on Ru, Rh, Ir and NiAl, derived from measurements (three are those of functionals that match molecular beams, one of them RPBE), the mean absolute error was 0.41 eV (46% of the mean size) in rev-vdW-DF2, 0.50 (55%) in r²SCAN+rVV10, 0.35 (39%) in optB88-vdW and 0.16 (18%) in RPBE. On average rev-vdW-DF2 put the 7 from the gas 0.56 eV (77%) too low, the 5 splittings on the surface 0.29 eV (31%) too low and the 3 recombinations 0.28 eV (22%) too high. In rev-vdW-DF2, 29 differences between them of over 0.2 eV (0.87 on average) were 58% off, and 86% had the right sign. So rev-vdW-DF2 missed our pass mark (0.2 eV and 25%, with differences under 50% off and 85% right in sign). RPBE met it. Trends between faces are barely tested. No measured case had a halogen, a precursor or a large ligand, or was on Mo or a silicide.", "In all 26 whole reactions that were checked against tabulated enthalpies (of metal halides, carbonyls and RuO₄), all four methods put the way from the gaseous precursor to the film too far uphill, by a mean 1.6 to 1.9 eV a molecule (47% to 57% of the mean size). Their spread doesn't show this error, and how it's shared among the steps is unknown.", "A random 162 steps were searched again on PET-MAD alone, about three times as hard and from another seed. In rev-vdW-DF2 its top was over 0.1 eV lower (about 14% of a typical barrier) in 24, and that much higher in 11. Only 10 of the lower ones were converged saddles that lead to the products, and those were at most 0.5 eV lower.", "As a test of the program alone, VASP made r²SCAN+rVV10 single points on the same structures for 1099 steps of smaller fragments without spin. Its barriers differed from our DFT code's by a mean 0.004 eV (0.6% of their mean size), and by at most 0.03."], "outcome": "The top is a saddle that was converged on DFT's forces, with a negative curvature along its mode. DFT relaxations from its two sides gave the structures before and after it. Those could stop at 0.05 eV/Å, so either may be a shelf and no true minimum.", "top_above_the_reactants_eV": {"rev-vdW-DF2": 0.17, "r²SCAN+rVV10": 0.17, "optB88-vdW": 0.18, "RPBE": 0.27, "range": "0.10 eV, 51% of their mean size (0.01 eV without RPBE)"}, "reaction_energy_eV": {"rev-vdW-DF2": -0.64, "r²SCAN+rVV10": -0.72, "optB88-vdW": -0.66, "RPBE": -0.7, "range": "0.08 eV, 12% of their mean size (0.08 eV without RPBE)", "signs": "agree"}, "rates": {"about": "By transition-state theory, at kT/h over the highest in free energy of the top and the two sides, with no tunnelling, diffusion or count of equivalent paths. Where two fragments meet, a constant is per site, and is to be multiplied by both coverages. The adsorbate's atoms vibrate harmonically on a rigid slab, with imaginary modes and those under 50 cm⁻¹ raised to that, which understates the entropy of what is loosely bound.", "°C": [200, 300, 400], "forward": {"rev-vdW-DF2_zero_point_change_to_the_top_eV": -0.04, "rev-vdW-DF2_prefactor_over_the_top_at_300_°C_per_s": "4.8e+12", "log10_rate_constant_per_s": {"rev-vdW-DF2": [11.3, 11.5, 11.7], "r²SCAN+rVV10": [11.2, 11.5, 11.7], "optB88-vdW": [11.1, 11.4, 11.6], "RPBE": [10.2, 10.6, 11.0], "range": [1.1, 0.9, 0.7], "range_without_RPBE": [0.2, 0.1, 0.1]}}, "backward": {"rev-vdW-DF2_zero_point_change_to_the_top_eV": -0.04, "rev-vdW-DF2_prefactor_over_the_top_at_300_°C_per_s": "6.2e+11", "log10_rate_constant_per_s": {"rev-vdW-DF2": [3.6, 5.1, 6.1], "r²SCAN+rVV10": [2.7, 4.3, 5.4], "optB88-vdW": [3.3, 4.8, 5.8], "RPBE": [1.9, 3.6, 4.8], "range": [1.7, 1.5, 1.3], "range_without_RPBE": [0.9, 0.8, 0.7]}}}, "in_rev-vdW-DF2": {"apart": {"Hf(NH3)CpCl*": "Hf to 4 Hf and 1 N; C to 1 Hf; H to 1 Hf; Cl to 1 Hf", "HfCpCl*": "Hf to 4 Hf and 1 N; C to 1 Hf; Cl to 1 Hf", "NH3*": "N to 1 Hf"}, "along_the_path": {"before": {"eV_against_the_top_on_the_structures_mesh": -0.16, "parting_Hf1–N13_Å": 2.41, "bonded": "Hf to 4 Hf and 1 N; C to 1 Hf; H to 1 Hf; Cl to 1 Hf"}, "top": {"eV_against_the_top_on_the_structures_mesh": 0.0, "parting_Hf1–N13_Å": 2.51, "bonded": "Hf to 4 Hf and 1 N; C to 1 Hf; Cl to 1 Hf"}, "after": {"eV_against_the_top_on_the_structures_mesh": -0.35, "parting_Hf1–N13_Å": 3.33, "bonded": "Hf to 4 Hf and 1 N; C to 1 Hf; Cl to 1 Hf; N to 1 Hf"}}, "at_the_top": {"bonds_to_the_slab_Å": {"Hf1–N(s)": [2.16], "Hf1–Hf(s)": [3.08, 3.11, 3.24, 3.28], "C4–Hf(s)": [2.62], "Cl12–Hf(s)": [2.62]}, "own_bonds_Å": {"Hf1–C2": 2.38, "Hf1–C4": 2.32, "C2–C4": 1.46, "Hf1–C6": 2.42, "C4–C6": 1.46, "Hf1–C8": 2.54, "C6–C8": 1.42, "Hf1–C10": 2.53, "C2–C10": 1.43, "C8–C10": 1.41, "Hf1–Cl12": 2.57, "Hf1–N13": 2.51}, "bader_charge_e": -0.19, "bader_charges_e": {"Hf1": 1.5, "C2": -0.2, "C4": -0.37, "C6": -0.2, "C8": -0.12, "C10": -0.15, "Cl12": -0.75, "N13": -1.13}, "work_function_eV": {"clean": 2.87, "with_it": 2.83}, "d_band_centre_of_the_bonded_atoms_when_clean_eV": 1.44, "largest_move_of_a_slab_atom_Å": 0.11, "wavenumbers_cm-1": "72i 43 61 77 100 110 125 144 173 177 203 226 256 259 265 321 464 572 575 594 679 687 746 772 815 839 861 922 965 1020 1043 1070 1172 1200 1265 1336 1384 1395 1547 1578 2889 3099 3121 3129 3150 3210 3300 3385", "structure_Å": "Hf1 0.00 0.00 2.12; C2 -1.53 -1.36 3.33; H3 -2.60 -1.32 3.19; C4 -0.61 -2.19 2.56; H5 -0.92 -3.12 2.05; C6 0.71 -2.05 3.18; H7 1.60 -2.62 2.93; C8 0.57 -1.17 4.29; H9 1.38 -0.83 4.93; C10 -0.78 -0.77 4.40; H11 -1.18 -0.09 5.16; Cl12 1.41 2.10 2.57; N13 -1.60 1.86 2.64; H14 -1.61 1.72 3.66; H15 -1.17 2.78 2.46; H16 -2.59 1.93 2.36; Hf(s) 2.25 -0.99 -0.05; Hf(s) -0.85 -2.03 -0.04; Hf(s) 1.22 2.09 -0.04; Hf(s) -1.89 1.08 -0.10; N(s) 0.17 0.05 -0.04"}}, "run_times": ["a search for a fragment's poses with the learned potential PET-MAD (96 atoms): 1,238 s on 16 vCPUs (Intel Xeon).", "a search for a step's saddles with the learned potential PET-MAD (96 atoms): 716 s on 16 vCPUs (Intel Xeon).", "rev-vdW-DF2 search for a saddle and its ends in our DFT code, with the learned potential PET-MAD choosing the steps (96 atoms): 530 s on 16 vCPUs (AMD EPYC).", "rev-vdW-DF2 relaxation of a slab in our DFT code (80 atoms): 41 s on 16 vCPUs (AMD EPYC).", "rev-vdW-DF2 single point on a slab in our DFT code, with a search for lower electronic states, 3 runs (80 to 96 atoms): 50 to 641 s each on 16 vCPUs (AMD EPYC, Intel Xeon).", "r²SCAN+rVV10 single point on a slab in our DFT code, with a search for lower electronic states, 2 runs (80 to 96 atoms): 185 to 216 s each on 16 vCPUs (AMD EPYC).", "optB88-vdW single point on a slab in our DFT code, with a search for lower electronic states, 2 runs (80 to 96 atoms): 68 to 197 s each on 16 vCPUs (AMD EPYC, Intel Xeon).", "RPBE single point on a slab in our DFT code, with a search for lower electronic states, 2 runs (80 to 96 atoms): 60 to 82 s each on 16 vCPUs (AMD EPYC).", "searches for saddles and their ends with a learned potential, and not DFT (96 atoms): 33 s on one shared H100.", "rev-vdW-DF2 force constants of an adsorbate by finite differences in our DFT code, 3 runs (96 atoms): 538 to 1,335 s each on 16 vCPUs (AMD EPYC, Intel Xeon)."]}